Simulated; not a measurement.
{"formula": "Cs2HgSBr6", "space_group": "I4/mmm", "property": "band gap", "method": {"name": "HSE06, without phonons or spin–orbit coupling, but for the values that name the coupling", "program": "dft", "known_error": "In our tests on 150 semiconductors to which it gave 1 to 4 eV, HSE06 missed the measured gap by 0.3 eV on average, and was up to about 1 eV too narrow in ionic ones."}, "notes": ["HSE06's band edges were sought on its k-mesh, at points where the ground state's bands lie at or near their edges, and where its own levels pointed to a narrower gap. So a place that symmetry doesn't fix is usually taken from those bands, and is only rough.", "The change that spin–orbit coupling makes to the gap is from HSE06 made self-consistent with it.", "Coordinates of k are in the reciprocal axes of the conventional cell."], "values": {"band_gap_eV": 2.02, "gap_type": "indirect", "valence_top_at": "near k = (0, 0, 0.67)", "conduction_bottom_at": "near k = (0.48, 0, 0)", "least_direct_gap_eV": 2.23, "least_direct_gap_at": "near k = (0.59, 0, 0)", "band_gap_with_spin_orbit_eV": 2.0, "least_direct_gap_with_spin_orbit_eV": 2.23}, "structure": {"cell": {"a": 7.787, "c": 11.321}, "sites": [["Cs", "4d", 0, 0.5, 0.25], ["Hg", "2a", 0, 0, 0], ["S", "2b", 0, 0, 0.5], ["Br", "4e", 0, 0, 0.2198], ["Br", "8h", 0.2736, 0.2736, 0]], "relaxed_in": "r²SCAN+rVV10", "starting_structure": "a calculated one from the Alexandria database"}, "ground_state": {"method": "r²SCAN+rVV10", "program": "dft", "energy_above_hull_meV_per_atom": 42, "band_gap_eV": 1.42, "band_gap_with_spin_orbit_eV": 1.42, "magnetic_order": "none"}, "run_times": {"this_property": ["HSE06 single point with band energies, 2 runs (10 atoms): 21 s (16 k-points, bands at 3 k-points) and 35 s (75 k-points, bands at 7 k-points) on 16 vCPUs (Intel Xeon).", "HSE06+SOC single point with band energies (10 atoms, 16 k-points, bands at 3 k-points): 2.2 min on 16 vCPUs (Intel Xeon).", "Together these used 50 vCPU-minutes."]}}